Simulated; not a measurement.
{"formula": "Ra2CdNpO6", "space_group": "Fm-3m", "property": "refractive index and optical absorption", "method": {"name": "r²SCAN by independent particles, moved to HSE06's gap, without excitons, local fields, phonons or spin–orbit coupling", "program": "dft", "known_error": "We have no test on magnets, and in our tests on 54 other crystals with direct gaps over 1.2 eV, it missed the refractive index measured below the gap by 3% on average."}, "notes": ["In a magnet one shift for all transitions is crude, and those within an ion's own shell, which colour many such crystals, are missing. Its magnetic order, with its orbitals, has less symmetry than the given structure, and so adds to any difference between polarisations. Domains, or warmth, would average that part out. With Np, spin–orbit coupling could lower the edge by anything from almost nothing to about 1.2 eV, and no value from this spectrum is corrected for that. If p, d or f levels of Np form a band edge, spin–orbit coupling mixes them, which can brighten a weak or forbidden transition, though not one that parity forbids. r²SCAN misplaces the f levels of Np, so the transitions from or to them are unreliable.", "Spin–orbit coupling, which is left out, splits a partly filled f shell, and may change the gap and this spectrum markedly.", "The onsets share the error of HSE06's gap. We have no test on such magnets, and in our tests on four magnetic dioxides of actinides HSE06 missed the measured gap by 0.3 eV on average.", "The remaining notes are on the crystal's structure and ground state.", "Nearly all the compounds of Ra from which the hull is built are copies of like elements' compounds, so a missing competing phase is likelier than usual.", "A partly filled 5f shell has several states in r²SCAN, and a calculation can end in one that is up to 0.1 eV per atom above the lowest, with another gap and another ranking of the magnetic orders.", "The ground state's moments on neptunium are the spins alone, without the orbital moments that spin–orbit coupling brings. The real moments on neptunium, and their order, may be quite different, or they may vanish.", "r²SCAN puts the filled 5f levels of neptunium too high and the empty ones too low, so the real gap may be much wider than r²SCAN's, as it was by 1.5 to 2 eV in our tests of three dioxides.", "With spin–orbit coupling a gap in r²SCAN is usually too narrow, so it needn't be nearer the real one than the gap without.", "r²SCAN can choose the wrong magnetic order, or give one to a crystal that really has none."], "caution": "Some of these results are doubtful; see the notes after them.", "structure": {"cell": {"a": 8.695}, "sites": [["Ra", "8c", 0.25, 0.25, 0.25], ["Cd", "4a", 0, 0, 0], ["Np", "4b", 0.5, 0.5, 0.5], ["O", "24e", 0.2627, 0, 0]], "relaxed_in": "r²SCAN", "starting_structure": "a guess, made by putting other elements into another crystal's structure, with its cell estimated from like compounds, by learned potentials and a fit to DFT's volumes"}, "values": {"refractive_index_at_long_wavelengths": 2.09, "electronic_permittivity": 4.37, "refractive_index_at_589_nm": 2.15, "abbe_number": 26, "onset_of_direct_absorption_at_1_per_μm_eV": 4.14, "onset_above_band_gap_eV": 0.45, "onset_of_direct_absorption_at_10_per_μm_eV": 4.56, "direct_absorption_at_589_nm_per_μm": 0, "efficiency_of_an_ideal_solar_cell_0.5_μm_thick_by_direct_absorption_percent": 0.0}, "ground_state": {"method": "r²SCAN", "program": "dft", "energy_above_hull_meV_per_atom": 0, "magnetic_order": "antiferromagnetic"}, "notes_on_the_results": {"notes": ["Every transition is moved up by 1.33 eV, which makes the least direct gap 3.68 eV, as in HSE06. That is also its band gap.", "The transition across r²SCAN's least direct gap is forbidden or nearly so: its Kane energy 2|p|²/m is under 0.01 eV. The first transition at that point whose mean Kane energy is 1 eV or more lies 2.80 eV higher.", "Direct absorption that is under 1 per μm, but can still matter in a thick piece, begins at the least direct gap of 3.68 eV.", "The polarisations' onsets lie close together: their spread, from where one reaches 1 per μm to where all do, is 0.01 eV.", "Up to 11 eV, the mean ε₂, smoothed by 0.1 eV, has 5 peaks, of which the lowest in energy and the most prominent are 4.3 at 5.2 eV, 4.8 at 6.8 eV, 3.4 at 7.9 eV and 4.0 at 9.3 eV.", "The order of its spins splits polarisations that the given structure makes alike, so the spread of the onsets is unsure, and the birefringence may owe something to that order."]}, "run_times": {"this_property": ["HSE06 single point with band energies, 2 runs (20 atoms, 18 k-points, bands at 4 k-points, spin-polarised): 5.1 to 5.4 min each on 32 vCPUs (Intel Xeon).", "PBEsol+U single point, 2 runs (20 atoms, 8 k-points, spin-polarised): 16 s each on 4 vCPUs (Intel Xeon).", "PBEsol+U search for the lowest filling of the orbitals (20 atoms, 8 k-points, spin-polarised, light settings): 17 s on 4 vCPUs (Intel Xeon).", "r²SCAN single point with independent-particle optics, 2 runs (20 atoms, 108 k-points, spin-polarised): 39 s (1 k-point for the optics, 75 empty bands) and 12 min (111 empty bands, k·p interpolation between the k-points) on 16 vCPUs (Intel Xeon).", "Together these used 9.0 vCPU-hours."]}}